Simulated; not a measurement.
{"formula": "C9H16O5S", "space_group": "P2_1", "property": "effective masses", "method": {"name": "r²SCAN+rVV10 without spin–orbit coupling or phonons, as the bare bands' conductivity masses, averaged over each edge's carriers at 300 K", "program": "The DFT code and BoltzTraP2 26.3.1"}, "notes": ["A carrier's mass is the harmonic mean over directions.", "The distance to the next band is the least at one k-point, among the states within 0.1 eV of the edge.", "A density-of-states mass gives the effective density of states at 300 K, and can lie under the conductivity mass where a band isn't parabolic.", "Values are capped at 50 mₑ. A heavier mass is only rough, and the interpolation's noise can make it far too light.", "Coordinates of k are in the reciprocal axes of the conventional cell.", "The remaining notes are on the crystal's structure and ground state.", "In a crystal of molecules, the gap in r²SCAN+rVV10 was typically 35 to 45% narrower than by G₀W₀ in our tests."], "caution": "Some of these results are doubtful; see the notes after them.", "structure": {"cell": {"a": 8.876, "b": 5.759, "c": 10.423, "beta": 106.34}, "sites": [["C", "2a", 0.0793, 0.016, 0.2712], ["C", "2a", 0.1459, 0.1189, 0.4097], ["C", "2a", 0.2036, 0.8312, 0.2725], ["C", "2a", 0.2046, 0.7437, 0.1354], ["C", "2a", 0.2456, 0, 0.7387], ["C", "2a", 0.2579, 0.9078, 0.6062], ["C", "2a", 0.2879, 0.6486, 0.6087], ["C", "2a", 0.3242, 0.1024, 0.4354], ["C", "2a", 0.344, 0.5866, 0.1432], ["H", "2a", 0.0372, 0.4409, 0.7426], ["H", "2a", 0.019, 0.1369, 0.0854], ["H", "2a", 0.0606, 0.4819, 0.1303], ["H", "2a", 0.1017, 0.2929, 0.4205], ["H", "2a", 0.1429, 0.9238, 0.7605], ["H", "2a", 0.1805, 0.6809, 0.3296], ["H", "2a", 0.184, 0.5548, 0.6161], ["H", "2a", 0.2071, 0.8893, 0.0685], ["H", "2a", 0.2277, 0.3049, 0.9782], ["H", "2a", 0.2332, 0.1885, 0.733], ["H", "2a", 0.3163, 0.5952, 0.518], ["H", "2a", 0.3485, 0.9527, 0.8199], ["H", "2a", 0.3513, 0.4477, 0.216], ["H", "2a", 0.3883, 0.26, 0.4261], ["H", "2a", 0.387, 0.6033, 0.6939], ["H", "2a", 0.4511, 0.6893, 0.176], ["O", "2a", 0.0574, 0.6286, 0.0816], ["O", "2a", 0.076, 0.1921, 0.1757], ["O", "2a", 0.1153, 0.9622, 0.5045], ["O", "2a", 0.3493, 0.9381, 0.3407], ["O", "2a", 0.3798, 0.0295, 0.5685], ["S", "2a", 0.3437, 0.4586, 0.9837]], "relaxed_in": "r²SCAN+rVV10", "starting_structure": "a measured one from the Crystallography Open Database"}, "values": {"electron_mass_mₑ": 2.0, "electron_masses_by_direction_mₑ": {"at 5° from the normal to the bc plane": 1.5, "along b": 1.6, "at 5° from c": 3.8}, "electron_density_of_states_mass_mₑ": 1.9, "effective_density_of_conduction_states_at_300_K_per_cm3": 6.4e+19, "conduction_bottom_at": "zone-boundary point k = (0, 0, 0.5)", "distance_to_the_next_conduction_band_eV": 0.17, "hole_mass_mₑ": 39, "hole_masses_by_direction_mₑ": {"along b": 18, "at 4° from c": "over 50", "at 4° from the normal to the bc plane": "over 50"}, "hole_density_of_states_mass_mₑ": 13, "effective_density_of_valence_states_at_300_K_per_cm3": 1.2e+21, "valence_top_at": "Γ", "distance_to_the_next_valence_band_eV": 0.0}, "ground_state": {"method": "r²SCAN+rVV10", "program": "dft", "energy_above_hull_meV_per_atom": 184, "magnetic_order": "none"}, "notes_on_the_results": {"notes": ["Holes, whose edge lies at Γ: 18.1 mₑ along b, 54 at 4° from c and 380 at 4° from the normal to the bc plane, with a harmonic mean of 39.3. Their density-of-states mass, with all bands and valleys, is 13.1 mₑ. At the edge's own wavevector, the next band lies 0.13 eV lower. Among the states within 0.1 eV of the edge, that vertical distance falls to zero.", "The remaining notes are on the crystal's structure and ground state.", "Its volume ends 5% smaller than in the measured structure from which it began. The calculation leaves out thermal and zero-point expansion."], "on_the_method": {"known_error": "We have no test on crystals of molecules or on bands as narrow as its holes', whose masses depend strongly on the functional, and whose real carriers often hop as small polarons."}}, "run_times": {"this_property": ["r²SCAN+rVV10 single point with band energies, 5 runs (62 atoms, 24 k-points): from 21 s (bands at 33 k-points) to 1.9 min (bands at 320 k-points) on 16 vCPUs, summing to 5.5 min.", "BoltzTraP2, band interpolation and Boltzmann transport (62 atoms, 6 bands, 232 irreducible k-points): 4 s on 4 vCPUs (AMD EPYC).", "Together these used 88 vCPU-minutes."]}}